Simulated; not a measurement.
{"formula": "ScZr9O20", "space_group": "P1", "property": "orbital make-up of the electronic states", "method": {"name": "r²SCAN, with Löwdin's projections of the states", "program": "our DFT code", "known_error": "In our tests on 61 crystals, our DFT code and VASP agreed within 0.05 eV on a centre and 1 point on a share nine times in ten, but another choice of orbitals often changes a share by 10 to 60% of itself, and typically moves a centre by 0.1 eV, or by 0.3 for an early metal's d and 0.7 for a metal's p."}, "notes": ["Our DFT code projects the states on free atoms' orbitals, made orthogonal by Löwdin's method, and our own script averages over energy, so counts and shares are approximate.", "A shell's centre is the mean energy of the middle 80% of its filled states, over all its element's atoms, and its marks are the means around their 10% and 90% points. Its count includes its share of the bonds, so a formally empty shell has one too.", "What a shell has below the lowest energy that is counted, as in the 2s bands of N, O and F, is left out, so its count can be short.", "Energies are from the Fermi level, and states are counted down to −12 eV. A shell may have gaps between its marks, so its centre is a mean and needn't be a level. Weight in a distant band can pull a mark far out, and the centre too.", "Densities of states are of both spins, and are converged to about 5%, except beside narrow peaks and in dips. Those at the Fermi level are averaged over about 0.1 eV, so beside a steep edge they take in its tail.", "The rest of the states lies in shells that aren't named, such as most elements' outer s, or in no orbital, as between the atoms. Most metals' empty p shells aren't projected on, so their neighbours' counts and shares take in part of that weight.", "The d shell of Sc is wide enough to take in part of the neighbours' states, so its weight in the filled states and at the Fermi level can be too high.", "The remaining notes are on the crystal's structure and ground state.", "Without a U, r²SCAN can turn an insulating oxide or halide with moments into a metal.", "r²SCAN can give a metal moments that are too large, or that the real one lacks, and can choose the wrong order."], "caution": "The crystal's structure or ground state is in some doubt; see the notes after the results.", "structure": {"cell": {"a": 6.317, "b": 7.281, "c": 8.083, "alpha": 77.34, "beta": 75.37, "gamma": 72.56}, "sites": [["Sc", "1a", -0.0025, 0.0017, 0.0007], ["Zr", "1a", 0.0001, 0.4991, 0.9997], ["Zr", "1a", 0.198, 0.8005, 0.6092], ["Zr", "1a", 0.2003, 0.2989, 0.6042], ["Zr", "1a", 0.3889, 0.6061, 0.1983], ["Zr", "1a", 0.397, 0.0996, 0.1947], ["Zr", "1a", 0.6014, 0.8979, 0.8045], ["Zr", "1a", 0.6075, 0.3958, 0.8028], ["Zr", "1a", 0.7957, 0.1985, 0.3935], ["Zr", "1a", 0.7944, 0.7019, 0.3979], ["O", "1a", 0.0223, 0.6681, 0.1668], ["O", "1a", 0.0728, 0.2258, 0.1479], ["O", "1a", 0.1063, 0.076, 0.4662], ["O", "1a", 0.1841, 0.6225, 0.4424], ["O", "1a", 0.2178, 0.4818, 0.762], ["O", "1a", 0.291, 0.0171, 0.731], ["O", "1a", 0.319, 0.8822, 0.0592], ["O", "1a", 0.381, 0.4199, 0.0394], ["O", "1a", 0.4108, 0.2731, 0.362], ["O", "1a", 0.4753, 0.8244, 0.3409], ["O", "1a", 0.5203, 0.6747, 0.6605], ["O", "1a", 0.5821, 0.2282, 0.6352], ["O", "1a", 0.6117, 0.0879, 0.9556], ["O", "1a", 0.6794, 0.6187, 0.9413], ["O", "1a", 0.7057, 0.4814, 0.2653], ["O", "1a", 0.7774, 0.0161, 0.2392], ["O", "1a", 0.8126, 0.8778, 0.5622], ["O", "1a", 0.8867, 0.4246, 0.538], ["O", "1a", 0.9259, 0.279, 0.8583], ["O", "1a", 0.9764, 0.8208, 0.8432]], "relaxed_in": "r²SCAN", "starting_structure": "a calculated one from the Materials Project"}, "values": {"filled_shells": {"Sc 3d": {"electrons_per_atom": 1.1, "centre_eV": -2.45, "lower_mark_eV": -4.0, "upper_mark_eV": -0.7}, "Zr 4d": {"electrons_per_atom": 1.7, "centre_eV": -3.12, "lower_mark_eV": -4.4, "upper_mark_eV": -1.0}, "O 2p": {"electrons_per_atom": 4.9, "centre_eV": -2.11, "lower_mark_eV": -4.1, "upper_mark_eV": -0.4}}, "states_at_the_fermi_level_per_eV_per_atom": 0.24, "mean_states_per_eV_per_atom_in_ranges_from_the_fermi_level": {"−1.5 to 0 eV": 0.98, "−0.3 to 0 eV": 0.75, "0 to 0.3 eV": 0.11, "0 to 1.5 eV": 0.023}, "shares_at_the_fermi_level_percent": {"O 2p": 94, "Zr 4d": 3, "the rest": 2}, "states_at_the_fermi_level_per_eV_per_atom_of_its_element": {"Sc 3d": 0.027, "Zr 4d": 0.027, "O 2p": 0.34}}, "ground_state": {"method": "r²SCAN", "program": "our DFT code", "energy_above_hull_meV_per_atom": 74, "magnetic_order": "ferromagnetic", "kind_of_order_is_decided_in_this_method": false}, "notes_on_the_results": {"notes": ["Within 1.5 eV of the Fermi level the density of states, per eV and atom and averaged over about 0.1 eV, is highest (1.12) at −0.95 eV. It stays above half of that from −2.08 to −0.08 eV. Within 1.5 eV of the Fermi level it is lowest (0.000) at the upper end of that range.", "The remaining notes are on the crystal's structure and ground state.", "The magnetic order is undecided, since the lowest states are too close to rank with confidence.", "The ground state's Fermi level lies about 0.2 eV below a gap of about 4.4 eV, with 1 hole between them for every 30 atoms. A functional without exact exchange, or a high symmetry, can spread out a carrier that the real crystal traps."]}, "run_times": {"this_property": ["Our DFT code, r²SCAN single point with density of states (30 atoms, 150 k-points, 990-point k-mesh for the density of states, spin-polarised): 12 min on 16 vCPUs (AMD EPYC)."]}}